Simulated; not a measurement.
{"formula": "HfCo4Al", "space_group": "F-43m", "property": "magnetic ground state among collinear orders", "method": {"name": "r²SCAN", "program": "dft", "known_error": "On metals of V to Ni other than oxides and halides in our tests, it told rightly whether a magnet has a net moment or is an antiferromagnet in 82 of 96, made strong magnets' net moments 14% too large on average, and gave moments to 13 of 22 that have no magnetic order. Its competing phases and elements may have used any of our builds. Put on one zero, their energies agreed within 0.13 meV per atom in nine of ten, but about one magnetic run in fifty ended in another state."}, "notes": ["The moments are spins alone, and a site's is that within a sphere whose radius is about 0.4 of its atom's shortest bond.", "The values with spin–orbit coupling rest on a further run, with no atom moved and the spins started along c. All the others leave it out.", "Moments that are too large can reverse the polarisation's sign, as they do in iron.", "r²SCAN puts the magnetic metals Cr, Fe and Co too low in energy beside many of their compounds, so one that has been made can seem unstable, most of all where that element is among its competing phases.", "In our tests r²SCAN made most magnetic metals' net moments too large, a few by over half. A weak moment can be several times too large, and even a large one may not be real."], "caution": "Some of these results are doubtful; see the notes after them.", "structure": {"cell": {"a": 6.753}, "sites": [["Hf", "4a", 0, 0, 0], ["Co", "16e", 0.6253, 0.6253, 0.6253], ["Al", "4c", 0.25, 0.25, 0.25]], "relaxed_in": "r²SCAN", "starting_structure": "a calculated one from the Alexandria database"}, "values": {"magnetic_order": "ferromagnetic", "kind_of_order_is_decided_in_this_method": true, "net_moment_μB_per_formula_unit": 5.22, "magnetisation_T": 0.79, "site_moments_μB": {"Hf": -0.29, "Co": 1.53}, "spin_polarisation_at_fermi_level_percent": -62, "with_spin_orbit": {"sizes_of_spin_moments_μB": {"Hf": 0.27, "Co": 1.55}, "net_spin_moment_μB_per_formula_unit": 5.34}, "without_it_on_the_same_k_points": {"sizes_of_spin_moments_μB": {"Hf": 0.27, "Co": 1.56}, "net_spin_moment_μB_per_formula_unit": 5.35}, "list_of_orders": [{"order": "parallel spins", "energy_meV_per_magnetic_atom": 0}, {"order": "spins opposed in 1/4 of the Co–Co pairs at 2.39 Å and half at 4.14 Å", "energy_meV_per_magnetic_atom": 59}, {"order": "spins opposed in 1/3 of the Co–Co pairs at 2.39 Å and 2/3 at 4.14 Å", "energy_meV_per_magnetic_atom": 76}, {"order": "spins opposed in 2/3 of the Co–Co pairs at 2.39 Å and 2/3 at 4.14 Å (1.0 μB on Co)", "energy_meV_per_magnetic_atom": 154}]}, "ground_state": {"method": "r²SCAN", "program": "dft", "energy_above_hull_meV_per_atom": 89}, "notes_on_the_results": {"notes": ["By their coarse meshes of k-points, the list's energies can be several meV off.", "The polarisation is averaged over about 0.1 eV, and is negative since it favours the minority spin.", "The opposed moments on Hf are too small to count in the order's name, and over 0.5 μB they would make it ferrimagnetic.", "This is the lowest state found from eight collinear starts. The list's distances and energies, per Co, are from rougher runs with fewer k-points, on the structure relaxed from parallel spins. With the two compared states relaxed and with the full k-points, the best other state lies 53 meV per Co higher. The list leaves out further states, from +72 up.", "The best other state, which lay at +72 meV per Co in the rougher runs, has relaxed into a structure that differs from the ground state's by a strain of up to 2.5% and shifts of up to 0.05 Å. A start with parallel spins that is relaxed from there reaches no clearly lower form."]}}